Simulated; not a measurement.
{"formula": "MnC6N2H4Br2", "space_group": "P2_1", "property": "band gap", "method": {"name": "HSE06, without phonons or spin–orbit coupling", "program": "dft", "known_error": "We have no test on such magnets, and in our tests on 44 magnetic insulators of 3d metals HSE06 missed the measured gap by 0.7 eV on average."}, "notes": ["Whether the gap is direct is judged in the zone of the magnetic cell, which is twice as large as the crystal's primitive cell and folds its bands.", "Excitations within a partly filled d shell can absorb light far below this gap.", "The remaining notes are on the crystal's structure and ground state.", "r²SCAN+rVV10 can choose the wrong magnetic order, or give one to a crystal that really has none."], "structure": {"cell": {"a": 3.795, "b": 16.433, "c": 7.052, "beta": 96.02}, "sites": [["Mn", "2a", 0.0302, 0, 0.117], ["C", "2a", 0.012, 0.2368, 0.7314], ["C", "2a", 0.0002, 0.6656, 0.1563], ["C", "2a", 0.0488, 0.812, 0.1858], ["C", "2a", 0.0345, 0.3788, 0.5361], ["C", "2a", 0.0908, 0.2337, 0.5418], ["C", "2a", 0.0995, 0.3064, 0.4441], ["N", "2a", -0.035, 0.3817, 0.7187], ["N", "2a", 0.0077, 0.6091, 0.0598], ["H", "2a", 0.1096, 0.8164, 0.0393], ["H", "2a", 0.0422, 0.4366, 0.4628], ["H", "2a", 0.1435, 0.176, 0.4759], ["H", "2a", 0.1607, 0.3084, 0.2978], ["Br", "2a", 0.4326, 0.563, 0.6608], ["Br", "2a", 0.4851, 0.9389, 0.8885]], "relaxed_in": "r²SCAN+rVV10", "starting_structure": "a measured one from the Crystallography Open Database"}, "values": {"band_gap_eV": 2.72, "gap_type": "indirect, but nearly direct", "least_direct_gap_eV": 2.74}, "ground_state": {"method": "r²SCAN+rVV10", "program": "dft", "energy_above_hull_meV_per_atom": 248, "band_gap_eV": 1.6, "magnetic_order": "antiferromagnetic"}, "run_times": {"this_property": ["HSE06 single point with band energies (60 atoms, 10 k-points, bands at 7 k-points, spin-polarised): 3.6 min on 32 vCPUs (AMD EPYC)."]}}